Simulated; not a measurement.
{"formula": "VFe4Co", "space_group": "P4/mmm", "property": "magnetic ground state among collinear orders", "method": {"name": "r²SCAN", "program": "dft", "known_error": "On metals of V to Ni other than oxides and halides in our tests, it told rightly whether a magnet has a net moment or is an antiferromagnet in 82 of 96, made strong magnets' net moments 14% too large on average, and gave moments to 13 of 22 that have no magnetic order. Its competing phases and elements may have used one too. Put on one zero, their energies agreed within 0.13 meV per atom in nine of ten, but about one magnetic run in fifty ended in another state."}, "notes": ["The moments are spins alone, and a site's is that within a sphere whose radius is about 0.4 of its atom's shortest bond.", "A label such as Fe1 counts that element's sites, in the structure's order.", "Moments that are too large can reverse the polarisation's sign, as they do in iron.", "r²SCAN puts the magnetic metals Cr, Fe and Co too low in energy beside many of their compounds, so one that has been made can seem unstable, most of all where that element is among its competing phases.", "In our tests r²SCAN made most magnetic metals' net moments too large, a few by over half. A weak moment can be several times too large, and even a large one may not be real."], "caution": "Some of these results are doubtful; see the notes after them.", "values": {"magnetic_order": "ferrimagnetic", "kind_of_order_is_decided_in_this_method": true, "net_moment_μB_per_formula_unit": 10.45, "magnetisation_T": 1.71, "site_moments_μB": {"V": -1.42, "Fe1": 2.96, "Fe2": 2.48, "Co": 1.94}, "spin_polarisation_at_fermi_level_percent": -22, "list_of_orders": [{"order": "the ground state's order (spins opposed in none of the Co–Fe1 pairs at 2.46 Å, none of the Fe1–Fe2 pairs at 2.50 Å, all of the Fe2–V pairs at 2.50 Å and none of the Co–Fe2 pairs at 2.83 Å)", "energy_meV_per_magnetic_atom": 0}, {"order": "spins opposed in half of the Co–Fe1 pairs at 2.46 Å, none of the Fe1–Fe2 pairs at 2.50 Å and half of the Co–Fe2 pairs at 2.83 Å (0.1 μB on V and 1.2 μB on Co)", "energy_meV_per_magnetic_atom": 172}, {"order": "spins opposed in half of the Co–Fe1 pairs at 2.46 Å, half of the Fe1–Fe2 pairs at 2.50 Å, all of the Fe2–V pairs at 2.50 Å and all of the Co–Fe2 pairs at 2.83 Å", "energy_meV_per_magnetic_atom": 264}]}, "structure": {"cell": {"a": 2.882, "c": 8.56}, "sites": [["V", "1a", 0, 0, 0], ["Fe", "2g", 0, 0, 0.3382], ["Fe", "2h", 0.5, 0.5, 0.1693], ["Co", "1d", 0.5, 0.5, 0.5]], "relaxed_in": "r²SCAN", "starting_structure": "a calculated one from the Alexandria database"}, "ground_state": {"method": "r²SCAN", "program": "dft", "energy_above_hull_meV_per_atom": 20}, "notes_on_the_results": {"notes": ["By their coarse meshes of k-points, the list's energies can be several meV off.", "The polarisation is averaged over about 0.1 eV, and is negative since it favours the minority spin.", "Spins are parallel out to 2.46 Å, and opposed in all of the Fe2–V pairs at 2.50 Å and in none of the Fe1–Fe1 pairs at 2.77 Å.", "This is the lowest state found from 36 collinear starts. The list's distances and energies, per V or Fe or Co atom, are from rougher runs with fewer k-points, on the structure relaxed from parallel spins. Some spins of a parallel start turned over by themselves, so there is no relaxed parallel state to compare with. The list leaves out further states, from +264 up."]}}